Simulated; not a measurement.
{"formula": "SrAgF4", "space_group": "C2/m", "property": "a calculation that gave no result", "of": {"calculation": "magnetocrystalline anisotropy", "settings": {"functional": "r2SCAN", "self-consistent": false}}, "method": {"name": "magnetocrystalline anisotropy, for the crystal as relaxed in r²SCAN", "program": "dft"}, "notes": ["The remaining notes are on the crystal's structure and ground state.", "r²SCAN can choose the wrong magnetic order, or give one to a crystal that really has none."], "caution": "The crystal's structure or ground state is in some doubt; see the notes after the results.", "structure": {"cell": {"a": 5.868, "b": 5.796, "c": 5.549, "beta": 99.98}, "sites": [["Ag", "2a", 0, 0, 0], ["Sr", "2d", 0, 0.5, 0.5], ["F", "8j", 0.1891, 0.2379, 0.2428]], "relaxed_in": "r²SCAN", "starting_structure": "a calculated one from the Alexandria database"}, "ground_state": {"method": "r²SCAN", "program": "dft", "energy_above_hull_meV_per_atom": 26, "magnetic_order": "antiferromagnetic"}, "notes_on_the_results": {"notes": ["The anisotropy is not settled, since second variation couldn't be solved, and self-consistent runs alone aren't made for an order of so low a symmetry. The finest k-mesh has 64 points, with a smearing of 0.05 eV.", "The remaining notes are on the crystal's structure and ground state.", "The crystal lies 26 meV per atom above another structure of this formula, one built by analogy with a form of SrCuF₄, in space group I4/mcm.", "Without a U, the gap in r²SCAN of a compound with moments on an open d shell can be several times too narrow."]}, "run_times": {"this_calculation": ["r²SCAN single point with force-theorem magnetic anisotropy, stopped by an error (12 atoms, 64 k-points, spin-polarised): 22 s on 16 vCPUs (AMD EPYC).", "r²SCAN single point (12 atoms, 64 k-points, spin-polarised): 27 s on 4 vCPUs (AMD EPYC).", "pymatgen, Ewald sums of magnetic dipoles: 1 s on 4 vCPUs (AMD EPYC).", "Together these used 7.7 vCPU-minutes."]}}